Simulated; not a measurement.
{"formula": "CaUAs2", "space_group": "R-3m", "property": "Bader charges", "method": {"name": "r²SCAN+rVV10, with Bader's analysis of the density", "program": "our DFT code", "known_error": "In our tests on over 100 crystals, our DFT code's and VASP's mean charges of an element differed by 0.01 e in the median, and by about 0.3 e at most, in perchlorates, where our DFT code's match a calculation with all the electrons."}, "notes": ["A Bader charge is not an oxidation state: in a salt it's usually smaller, and in an alloy it also counts how the atoms share the space.", "Our own script averages the atoms' charges, and gives any maximum of the density on a bond between two like atoms of a non-metal or metalloid to those atoms.", "The values leave out spin–orbit coupling.", "The remaining notes are on the crystal's structure and ground state.", "A partly filled 5f shell has several states in r²SCAN, and a calculation can end in one that is up to 0.1 eV per atom above the lowest, with another gap and another ranking of the magnetic orders.", "The ground state's moments on uranium are the spins alone, without the orbital moments that spin–orbit coupling brings. The real moments on uranium, and their order, may be quite different, or they may vanish.", "The ground state's two gaps alone don't show whether spin–orbit coupling has inverted the bands.", "r²SCAN+rVV10 can choose the wrong magnetic order, or give one to a crystal that really has none."], "caution": "The crystal's structure or ground state is in some doubt; see the notes after the results.", "structure": {"cell": {"a": 4.181, "c": 20.506}, "sites": [["Ca", "3a", 0, 0, 0], ["U", "3b", 0, 0, 0.5], ["As", "6c", 0, 0, 0.2447]], "relaxed_in": "r²SCAN+rVV10", "starting_structure": "a calculated one from the Alexandria database"}, "values": {"mean_charges_e": {"Ca": 1.44, "U": 1.74, "As": -1.59}, "mean_basin_volumes_Å3": {"Ca": 14.2, "U": 21.8, "As": 33.7}}, "ground_state": {"method": "r²SCAN+rVV10", "program": "our DFT code", "energy_above_hull_meV_per_atom": 0, "magnetic_order": "antiferromagnetic"}, "notes_on_the_results": {"notes": ["The remaining notes are on the crystal's structure and ground state.", "In its magnetic order, a distortion strains the crystal by up to 0.5%, which is averaged out in the structure that is given.", "In r²SCAN+rVV10, a gap as narrow as this crystal's is often half the real one, or less."]}, "run_times": {"this_property": ["Our DFT code, r²SCAN+rVV10 single point with Bader charges (16 atoms, 512 k-points, spin-polarised): 3.6 min on 16 vCPUs (AMD EPYC)."]}}